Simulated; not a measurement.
{"formula": "C6H6KLiO7", "space_group": "P-1", "property": "band gap under pressure", "method": {"name": "r²SCAN+rVV10, from cells of slightly less and more volume with the shape and atoms relaxed, at 0 K", "program": "dft", "known_error": "In our tests of r²SCAN on nine mostly stiff crystals without moments, the gap's dE/d ln V was on average 1.0 eV from the measured one and its dE/dP 7 meV per GPa, though a soft crystal's error per GPa can be many times that."}, "notes": ["Its molecules, chains or layers are only weakly bound to one another, so the modulus, and any slope per GPa, is rough.", "The remaining notes are on the crystal's structure and ground state.", "The gap in r²SCAN+rVV10 is typically 20 to 30% too narrow, by our tests."], "caution": "Some of these results are doubtful; see the notes after them.", "structure": {"cell": {"a": 6.185, "b": 6.2, "c": 10.762, "alpha": 93.02, "beta": 103.65, "gamma": 98.66}, "sites": [["K", "2i", 0.2119, 0.295, 0.512], ["Li", "2i", 0.2675, 0.7979, 0.3712], ["H", "2i", 0.1387, 0.4776, 0.8074], ["H", "2i", 0.1667, 0.6949, 0.1306], ["H", "2i", 0.1806, 0.8361, 0.9277], ["H", "2i", 0.3324, 0.1531, 0.1303], ["H", "2i", 0.3902, 0.0366, 0.9007], ["H", "2i", 0.5135, 0.6645, 0.9487], ["C", "2i", 0.0686, 0.0526, 0.7903], ["C", "2i", 0.242, 0.9171, 0.8516], ["C", "2i", 0.3173, 0.7473, 0.7693], ["C", "2i", 0.3606, 0.4821, 0.1952], ["C", "2i", 0.359, 0.8417, 0.6462], ["C", "2i", 0.4613, 0.3006, 0.1457], ["O", "2i", 0.0174, 0.9672, 0.3282], ["O", "2i", 0.0259, 0.1897, 0.8695], ["O", "2i", 0.155, 0.5523, 0.7321], ["O", "2i", 0.264, 0.7349, 0.5399], ["O", "2i", 0.27, 0.5951, 0.1031], ["O", "2i", 0.355, 0.5166, 0.3079], ["O", "2i", 0.488, 0.0225, 0.6625]], "relaxed_in": "r²SCAN+rVV10", "starting_structure": "one from the Crystallography Open Database, whose cell is measured, but whose atoms' places may be assumed or poorly refined"}, "values": {"gap_slope_with_pressure_meV_per_GPa": null, "gap_slope_with_log_volume_eV": null, "least_direct_gap_slope_with_log_volume_eV": 1.33, "hydrostatic_bulk_modulus_GPa": 23.2}, "ground_state": {"method": "r²SCAN+rVV10", "program": "dft", "energy_above_hull_meV_per_atom": 120, "band_gap_eV": 4.97, "magnetic_order": "none"}, "notes_on_the_results": {"notes": ["With 2% less and more volume (steps of 0.02 in ln V), and the shape and atoms relaxed, the pressure changes by +0.50 and −0.43 GPa, which is a bulk modulus of 23.2 GPa. Each 1% of volume changes a by 0.36%, b by 0.16% and c by 0.36%, and the angles too.", "The r²SCAN+rVV10 gap changes by −32 meV when squeezed and by +24 meV when stretched. Those make no single slope. The squeezed side alone gives a dE/d ln V of 1.60 eV and the stretched side 1.20, and neither counts as a result.", "The least direct gap changes by −30 meV when squeezed and by +24 meV when stretched, so its dE/d ln V is 1.33 eV and its dE/dP is −57.4 meV per GPa."]}, "run_times": {"this_property": ["r²SCAN+rVV10 relaxation in a fixed cell, 11 runs (42 atoms, 108 k-points): from 20 s (1 step) to 1.8 min (11 steps) on 16 vCPUs (AMD EPYC), summing to 13 min.", "r²SCAN+rVV10 single point with band energies, 3 runs (42 atoms): from 13 s (30 k-points, bands at 64 k-points) to 16 s (24 k-points, bands at 65 k-points) on 16 vCPUs (AMD EPYC), summing to 42 s.", "Together these used 3.6 vCPU-hours."]}}